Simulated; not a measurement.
{"material": "amorphous In₇₀Ge₃₀ oxide", "nominal_atomic_percent": {"Ge": 11.32, "In": 26.42, "O": 62.26}, "how_its_cells_were_made": "The learned potential PET-MAD-S 1.6 cooled 6 melts of about 98 atoms (starting temperature 3300 to 3800 K) at 72 to 83 K/ps, with its pressure corrected to DFT's, to 45% of their starting temperature, and then to 300 K in a few ps. VASP, in r²SCAN+rVV10 without spin, then relaxed each glass's atoms and volume at 0 K. Springs kept the hot anions from pairing. So fast a quench leaves more disorder than a real glass has, and the composition may really crystallise or unmix.", "cell": "Number 1 of 6. One cell's values scatter about the glass's.", "atoms_in_the_cell": {"Ge": 11, "In": 26, "O": 61}, "structure": {"method": "A learned potential's quench, last relaxed in r²SCAN+rVV10 by our DFT code.", "cubic_cell_side_angstrom": 10.841, "positions_angstrom": {"Ge": [[8.44, 7.66, 10.18], [9.14, 5.15, 4.3], [8.59, 10.33, 10.58], [10.81, 4.35, 10.33], [4.3, 4.44, 6.73], [1.54, 8.99, 2.55], [5.55, 2.42, 2.06], [6.88, 9.9, 5.18], [7.45, 7.45, 3.72], [1.93, 8.33, 7.56], [8.04, 3.25, 8.29]], "In": [[3.89, 10.71, 3.56], [0.28, 1.23, 8.85], [3.13, 3.04, 4.18], [1.78, 6.15, 4.68], [1.05, 10.75, 5.39], [10.5, 6.49, 1.81], [4.33, 7.47, 1.87], [10.14, 5.88, 7.39], [1.02, 0.96, 1.09], [2.36, 3.7, 8.75], [9.29, 10.63, 3.16], [3.51, 0.96, 7.06], [6.92, 6.62, 7.19], [4.42, 7.97, 5.6], [0.27, 3.11, 3.28], [2.93, 9.61, 10.62], [6.87, 2.5, 4.81], [2.82, 4.26, 1.17], [6.0, 9.59, 8.52], [5.47, 5.29, 3.88], [9.49, 9.2, 6.96], [5.17, 2.1, 9.58], [4.37, 6.87, 9.47], [6.13, 10.1, 1.05], [8.54, 2.37, 0.82], [9.43, 1.8, 6.14]], "O": [[7.63, 9.28, 3.59], [5.09, 10.1, 5.37], [4.55, 2.85, 7.57], [7.84, 0.63, 4.76], [10.13, 9.75, 4.9], [8.14, 4.95, 7.86], [2.38, 8.11, 1.23], [0.89, 7.4, 3.19], [9.64, 0.86, 10.36], [0.23, 1.76, 4.85], [2.58, 7.29, 6.28], [7.39, 2.3, 6.91], [6.99, 7.22, 9.32], [5.06, 9.3, 2.57], [2.63, 8.08, 9.12], [2.96, 1.14, 5.05], [7.99, 0.3, 1.42], [9.73, 6.67, 10.72], [6.54, 7.95, 5.23], [4.89, 8.82, 10.59], [2.75, 4.38, 5.87], [8.8, 3.39, 4.78], [5.32, 1.42, 3.49], [3.6, 3.21, 10.36], [9.84, 4.66, 2.73], [1.9, 4.59, 3.34], [9.16, 4.04, 10.65], [7.15, 3.05, 2.3], [7.43, 9.87, 6.89], [2.28, 9.41, 4.14], [6.97, 10.7, 9.93], [0.86, 2.8, 10.31], [5.26, 1.31, 0.76], [5.12, 7.94, 7.68], [5.1, 3.57, 5.06], [2.63, 10.56, 1.81], [3.88, 6.73, 3.89], [9.73, 2.76, 8.05], [7.12, 2.78, 9.72], [7.46, 5.63, 4.65], [10.42, 0.21, 7.17], [3.75, 5.24, 8.28], [0.26, 7.89, 7.54], [5.29, 5.8, 6.16], [4.09, 5.95, 0.49], [10.58, 5.41, 5.38], [0.57, 5.0, 8.77], [1.48, 0.06, 10.12], [2.08, 2.4, 2.25], [1.84, 2.02, 7.7], [10.11, 1.67, 2.14], [0.96, 5.17, 0.71], [8.76, 7.28, 6.75], [6.31, 6.74, 2.55], [9.11, 6.96, 3.43], [8.03, 8.77, 0.69], [9.14, 9.11, 9.29], [0.07, 9.84, 1.99], [2.27, 9.96, 6.98], [4.54, 0.27, 8.69], [4.52, 3.83, 2.45]]}}, "density": {"method": "The volume that VASP's r²SCAN+rVV10 gave after the learned potential's quench.", "known_error": "It was 4% from the measured density (root mean square) in 45 oxide glasses and dense films.", "g_per_cm3": 6.2}, "thermal_conductivity": {"method": "Calculated by the harmonic theory of Allen and Feldman, in r²SCAN+rVV10 without spin, by our plane-wave PAW DFT code. That relaxed the cell's atoms again at its volume, to 0.003 eV/Å, and found its force constants by perturbation theory, at 500 eV and Γ. They were interpolated to 4×4×4 wavevectors, with the long-ranged forces of the Born charges. A mode's diffusivity sums its couplings to the others by the heat flux, and we gave that sum's delta function a Gaussian's standard deviation of 1.1 meV, which is four spacings of the lower half of the modes. The modes have Bose–Einstein statistics, and the structure is frozen at every temperature. Anharmonicity, the long free paths of sound waves, any electrons' heat and a film's interfaces are left out.", "known_error": "It usually reads low, and it failed its check on films. For about 55 bulk oxide glasses at room temperature, it gave a median 0.8 of the measured value, and 0.65 to 1.1 for eight in ten. About a quarter of those were measured as diffusivities, which we multiplied by our own heat capacities. For 19 oxide and nitride films the median was 0.8 too, but that range was 0.5 to 1.6, and it predicted the changes between one laboratory's films no better than assuming none. In–Zn and In–Ga–Zn oxides read 0.45 to 0.75, and no oxide of Hf or Zr could be checked. Other temperatures are nearly unchecked, and the cold values can be much lower still, as Si₃N₄'s was at 100 K.", "cautions": ["Some of these results are doubtful; see the notes after them."], "at_300_k_w_per_m_k": 0.68, "along_x_y_and_z_at_300_k_w_per_m_k": [0.711, 0.711, 0.62], "by_temperature_w_per_m_k": {"100 K": 0.389, "150 K": 0.507, "200 K": 0.587, "250 K": 0.642, "300 K": 0.68, "400 K": 0.727, "500 K": 0.752, "600 K": 0.768}, "notes_on_the_results": {"cautions": ["In this cell, some interpolated modes away from Γ are imaginary, and are left out."]}}, "dielectric_response": {"method": "Perturbation theory in r²SCAN+rVV10 by our DFT code, on a shifted 2×2×2 mesh, with the ions' part from the harmonic modes at Γ. One soft mode can dominate that part in a cell.", "known_error": "These weren't themselves checked against measurements. In 356 oxide cells both constants were a median 2% above those of a method in VASP, whose static constant erred by about 25% against measured oxides. That one was 1.6 to 1.8 times too high for five of nine films with much La or Zr, and only 0.4 to 0.6 of the four highest measured constants, those of Nb₂O₅, SrTa₂O₆, LaLuO₃ and a bismuth borate.", "electronic_dielectric_constant": 4.04, "static_dielectric_constant": 15.7, "mean_born_charges_e": {"Ge": 3.45, "In": 3.31, "O": -2.03}}, "run_times": ["r²SCAN+rVV10 relaxation, perturbation theory with a field and Allen–Feldman sums in our DFT code (98 atoms): 713 s on 16 vCPUs (AMD EPYC)."]}